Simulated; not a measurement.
{"formula": "LiTaO3", "space_group": "Cmcm", "property": "electric field gradients and quadrupole couplings", "method": {"name": "r²SCAN", "program": "dft", "known_error": "In our tests on 74 crystals, 83 quadrupole couplings of various elements lay typically 10% from the measured ones, and within 25% four times in five, though small ones can be far off."}, "notes": ["The gradients are for atoms at rest. Vzz is the tensor's principal value of largest size. A coupling is the size of eQVzz/h, for the isotope's tabulated quadrupole moment Q (Stone, IAEA, INDC(NDS)-0833, 2021). A site's number counts its element's sites in the structure's order.", "Spin–orbit coupling is left out, which can move the gradients at and beside Ta. In our tests it moved some heavy elements' by next to nothing, and Bi's in Bi₂Se₃ by over half.", "The remaining notes are on the crystal's structure and ground state.", "In a wide-gap oxide of Ti, V, Nb, Ta, Mo or W, the gap in r²SCAN is typically 0 to 15% below the measured edge of absorption, by our tests."], "caution": "Some of these results are doubtful; see the notes after them.", "structure": {"cell": {"a": 7.47, "b": 7.589, "c": 7.639}, "sites": [["Li", "4c", 0, 0.0142, 0.25], ["Li", "4c", 0, 0.4582, 0.25], ["Ta", "8d", 0.25, 0.25, 0], ["O", "8e", 0.3195, 0, 0], ["O", "8f", 0, 0.1841, 0.5613], ["O", "8g", 0.1832, 0.2344, 0.25]], "relaxed_in": "r²SCAN", "starting_structure": "a guess, made by putting other elements into another crystal's structure, and relaxing or resizing it with learned potentials"}, "values": {"sites": {"Li1": {"Vzz_1e21_V_per_m2": -0.188, "asymmetry": 0.89, "Vzz_axis": "along b", "isotope": "7Li", "quadrupole_coupling_size_MHz": 0.182, "highest_NQR_line_MHz": 0.103}, "Li2": {"Vzz_1e21_V_per_m2": 0.033, "asymmetry": 0.67, "Vzz_axis": "along b", "isotope": "7Li", "quadrupole_coupling_size_MHz": 0.032, "highest_NQR_line_MHz": 0.017}, "Ta": {"Vzz_1e21_V_per_m2": 5.07, "asymmetry": 0.8, "isotope": "181Ta", "quadrupole_coupling_size_MHz": 389, "highest_NQR_line_MHz": 77.6}, "O1": {"Vzz_1e21_V_per_m2": -1.36, "asymmetry": 0.55, "isotope": "17O", "quadrupole_coupling_size_MHz": 0.842, "highest_NQR_line_MHz": 0.24}, "O2": {"Vzz_1e21_V_per_m2": 1.66, "asymmetry": 0.43, "isotope": "17O", "quadrupole_coupling_size_MHz": 1.03, "highest_NQR_line_MHz": 0.299}, "O3": {"Vzz_1e21_V_per_m2": 1.4, "asymmetry": 0.77, "isotope": "17O", "quadrupole_coupling_size_MHz": 0.867, "highest_NQR_line_MHz": 0.238}}}, "ground_state": {"method": "r²SCAN", "program": "dft", "energy_above_hull_meV_per_atom": 51, "magnetic_order": "none"}, "notes_on_the_results": {"notes": ["Where the asymmetry is near 1, Vzz's sign and axis say little.", "The remaining notes are on the crystal's structure and ground state.", "The crystal lies 51 meV per atom above another structure of this formula, a measured one (COD 2101846) in space group R3c."]}, "run_times": {"this_property": ["r²SCAN single point with electric field gradients (20 atoms, 192 k-points): 16 s on 4 vCPUs (AMD EPYC)."]}}